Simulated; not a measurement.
{"formula": "Mg4Ru", "space_group": "I4/m", "property": "optical response and colour of a metal", "method": {"name": "r²SCAN", "program": "dft", "known_error": "In our tests on 21 metals, its reflectance near 633 nm missed the measured one by 4 percentage points in the median, but by 19 to 28 in copper, TiN and AuAl₂, and in an earlier test by 38 in VN."}, "notes": ["The spectrum is that of independent particles, without local fields or spin–orbit coupling. The free electrons' damping isn't calculated, but taken as 0.1 eV. The transitions between bands are smeared by 0.1 eV, and their lifetimes, which would smooth peaks and dips, are left out.", "A reflectance is a flat surface's at normal incidence, and the colour is that of its mirror reflection in daylight. They and ε are means over polarisations. The film is free-standing and has that mean ε, and the sunlight is AM1.5G. The sphere is far smaller than the wavelength, and a value for a range is a mean over photon energy. The dip is the lowest clear local minimum from 390 to 750 nm, and its place is only rough.", "The lowest plasmon is taken as the first energy at which ε₁ rises through zero with an ε₂ under 2, or under 5 if that zero is sharp. The strongest peak of energy loss can lie far higher. Over 8 eV ε₁ often grazes zero, so the plasmon can be many eV wide, and another zero could have counted. Its energy hasn't been tested against measurement."], "caution": "The crystal's structure or ground state is in some doubt; see the notes after the results.", "structure": {"cell": {"a": 7.423, "c": 3.39}, "sites": [["Mg", "8h", 0.2297, 0.4135, 0], ["Ru", "2a", 0, 0, 0]], "relaxed_in": "r²SCAN", "starting_structure": "a calculated one from the Alexandria database"}, "values": {"unscreened_plasma_energy_of_free_electrons_eV": 3.97, "least_unscreened_plasma_energy_over_polarisations_eV": 3.58, "polarisation_of_plasmon_and_onset": "across c", "lowest_plasmon_eV": 11.93, "interband_onset_eV": null, "reflectance_percent": {"450 nm": 61, "550 nm": 47, "633 nm": 46, "650 nm": 46}, "permittivity_at_633_nm": {"ε1": 5.7, "ε2": 15}, "dip_in_reflectance": {"wavelength_nm": 570, "reflectance_percent": 46}, "interband_ε2": {"0.5 eV": 30, "0.75 eV": 43, "1 eV": 30, "1.25 eV": 22, "1.5 eV": 15, "2 eV": 15, "3 eV": 20, "5 eV": 4.1}, "colour_CIELAB": {"L*": 75, "a*": 2, "b*": -12, "C*": 12}, "sunlight_absorbed_by_an_opaque_piece_percent": 44, "daylight_through_a_10_nm_film_percent": 25, "width_of_hyperbolic_range_eV": 0.0, "absorption_of_a_small_sphere_in_water_um2_per_um3": {"400 to 700 nm": 11, "700 to 1350 nm": 6.4}, "mean_interband_ε2_from_800_to_2500_nm": 29}, "ground_state": {"method": "r²SCAN", "program": "dft", "energy_above_hull_meV_per_atom": 51, "magnetic_order": "none"}, "notes_on_the_results": {"notes": ["The free electrons' plasma energy is 3.97 eV (4.1 across c and 3.6 along c). The plasmon is given for light polarised across c, where the crystal conducts best. That polarisation's ε₁ first rises through zero at 1.85 eV, but with an ε₂ of 14 that is too damped to count as a plasmon. The lowest zero that is sharp, or has little loss, is the plasmon at 11.93 eV.", "Up to 8 eV, the mean ε₂ of the transitions between bands has local peaks of 43 at 0.8 eV and 27 at 2.6 eV. For light polarised across c, the ε₂ of the transitions between bands is already over 1 at 0.3 eV, the lowest energy that is looked at, so no onset is given. A clear window, in which it stays under 1 just above the plasmon, is looked for only where the plasmon lies under 5 eV.", "Between 0.5 and 5 eV, a small sphere of it in water absorbs with its most prominent peak at 1.88 eV, where its cross-section for each volume is 10 μm² per μm³ and ε is 0.63 + 14i for the polarisation that absorbs most. By 5 eV that cross-section has risen further, to 125. The sphere's plasmon needs ε₁ near −3.5 and a small ε₂.", "From 1.06 eV to 1.85 eV, ε₁ is negative for one polarisation and positive for another, and that is the widest of several such stretches. But to count as hyperbolic it has to be larger in size than ε₂ in both, and no such range is 0.05 eV wide. Within that stretch it comes nearest at 1.48 eV, where ε is −8.4 + 20i across c and 8.1 + 8.1i along c.", "The remaining notes are on the crystal's structure and ground state.", "The crystal's relaxation moved far from the starting structure."]}, "run_times": {"this_property": ["r²SCAN single point with independent-particle optics (5 atoms, 648 k-points, 62 bands, k·p interpolation between the k-points): 37 s on 4 vCPUs (AMD EPYC)."]}}